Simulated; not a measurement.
{"formula": "CsGaAl2Cl8", "space_group": "R-3", "property": "electric field gradients and quadrupole couplings", "method": {"name": "r²SCAN+rVV10", "program": "dft", "known_error": "In our tests on 74 crystals, 83 quadrupole couplings of various elements lay typically 10% from the measured ones, and within 25% four times in five, though small ones can be far off."}, "notes": ["The gradients are for atoms at rest. Vzz is the tensor's principal value of largest size. A coupling is the size of eQVzz/h, for the isotope's tabulated quadrupole moment Q (Stone, IAEA, INDC(NDS)-0833, 2021). A site's number counts its element's sites in the structure's order.", "The remaining notes are on the crystal's structure and ground state.", "The gap of a halide in r²SCAN+rVV10 is typically 25 to 35% too narrow, by our tests."], "structure": {"cell": {"a": 6.564, "c": 27.837}, "sites": [["Cs", "3a", 0, 0, 0], ["Ga", "3b", 0, 0, 0.5], ["Al", "6c", 0, 0, 0.2534], ["Cl", "6c", 0, 0, 0.3305], ["Cl", "18f", 0.0053, 0.3799, 0.4384]], "relaxed_in": "r²SCAN+rVV10", "starting_structure": "a calculated one from the Alexandria database"}, "values": {"sites": {"Cs": {"Vzz_1e21_V_per_m2": -2.76, "asymmetry": 0.0, "isotope": "133Cs", "quadrupole_coupling_size_MHz": 0.229, "highest_NQR_line_MHz": 0.049}, "Ga": {"Vzz_1e21_V_per_m2": -0.048, "asymmetry": 0.0, "isotope": "69Ga", "quadrupole_coupling_size_MHz": 0.197, "highest_NQR_line_MHz": 0.099}, "Al": {"Vzz_1e21_V_per_m2": -0.089, "asymmetry": 0.0, "isotope": "27Al", "quadrupole_coupling_size_MHz": 0.317, "highest_NQR_line_MHz": 0.095}, "Cl1": {"Vzz_1e21_V_per_m2": 11.2, "asymmetry": 0.0, "Vzz_axis": "along c (towards a neighbouring Al)", "isotope": "35Cl", "quadrupole_coupling_size_MHz": 22.0, "highest_NQR_line_MHz": 11.0}, "Cl2": {"Vzz_1e21_V_per_m2": 11.2, "asymmetry": 0.32, "Vzz_axis": "towards a neighbouring Al", "isotope": "35Cl", "quadrupole_coupling_size_MHz": 22.0, "highest_NQR_line_MHz": 11.2}}}, "ground_state": {"method": "r²SCAN+rVV10", "program": "dft", "energy_above_hull_meV_per_atom": 22, "magnetic_order": "none"}, "notes_on_the_results": {"notes": ["By Löwdin's projections, Cl1's p orbital along the axis of Vzz holds 1.69 electrons, and the two across it 1.88 each on average; Cl2's p orbital along the axis of Vzz holds 1.68 electrons, and the two across it 1.87 each on average. These counts move charge from anions to cations, so they compare only between sites with like neighbours, and to about 0.03 electron. In our tests an imbalance of under 0.2 electron followed the gradient poorly."]}, "run_times": {"this_property": ["r²SCAN+rVV10 single point with electric field gradients (12 atoms, 196 k-points): 8 s on 16 vCPUs (Intel Xeon).", "r²SCAN+rVV10 single point (12 atoms, 196 k-points): 23 s on 16 vCPUs (Intel Xeon).", "Together these used 8.3 vCPU-minutes."]}}